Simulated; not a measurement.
{"formula": "Nd5Ru19P12", "space_group": "P-62m", "property": "orbital make-up of the electronic states", "method": {"name": "r²SCAN, with Löwdin's projections of the states", "program": "our DFT code", "known_error": "In our tests on 61 crystals, our DFT code and VASP agreed within 0.05 eV on a centre and 1 point on a share nine times in ten, but another choice of orbitals often changes a share by 10 to 60% of itself, and typically moves a centre by 0.1 eV, or by 0.3 for an early metal's d and 0.7 for a metal's p."}, "notes": ["Our DFT code projects the states on free atoms' orbitals, made orthogonal by Löwdin's method, and our own script averages over energy, so counts and shares are approximate.", "A shell's centre is the mean energy of the middle 80% of its filled states, over all its element's atoms, and its marks are the means around their 10% and 90% points. Its count includes its share of the bonds, so a formally empty shell has one too.", "Energies are from the Fermi level, and states are counted down to −12 eV, or −17 for Nd 5d and P 3p. A shell may have gaps between its marks, so its centre is a mean and needn't be a level. Weight in a distant band can pull a mark far out, and the centre too.", "Densities of states are of both spins, and are converged to about 5%, except beside narrow peaks and in dips. Those at the Fermi level are averaged over about 0.1 eV, so beside a steep edge they take in its tail.", "The rest of the states lies in shells that aren't named, such as most elements' outer s, or in no orbital, as between the atoms. Most metals' empty p shells aren't projected on, so their neighbours' counts and shares take in part of that weight.", "The d shell of Nd is wide enough to take in part of the neighbours' states, so its weight in the filled states and at the Fermi level can be too high.", "The remaining notes are on the crystal's structure and ground state.", "Nd is calculated as trivalent, with its 4f electrons held in the core, so their moment and levels are left out. Its PAW file is pslibrary's, regenerated with an added f projector that was set by agreement with VASP."], "structure": {"cell": {"a": 12.551, "c": 4.002}, "sites": [["Nd", "2c", "1/3", "2/3", 0], ["Nd", "3g", 0.1842, 0, 0.5], ["Ru", "1a", 0, 0, 0], ["Ru", "3f", 0.5551, 0, 0], ["Ru", "3g", 0.7151, 0, 0.5], ["Ru", "6j", 0.1847, 0.8062, 0], ["Ru", "6k", 0.1241, 0.4918, 0.5], ["P", "3f", 0.3756, 0, 0], ["P", "3f", 0.8122, 0, 0], ["P", "6k", 0.1713, 0.6957, 0.5]], "relaxed_in": "r²SCAN", "starting_structure": "a calculated one from the Materials Project"}, "values": {"filled_shells": {"Nd 5d": {"electrons_per_atom": 2.3, "centre_eV": -2.79, "lower_mark_eV": null, "upper_mark_eV": -0.5}, "Ru 4d": {"electrons_per_atom": 7.4, "centre_eV": -2.56, "lower_mark_eV": -5.7, "upper_mark_eV": -0.6}, "P 3p": {"electrons_per_atom": 3.3, "centre_eV": -4.96, "lower_mark_eV": -6.4, "upper_mark_eV": -2.0}}, "states_at_the_fermi_level_per_eV_per_atom": 0.45, "mean_states_per_eV_per_atom_in_ranges_from_the_fermi_level": {"−1.5 to 0 eV": 1.05, "−0.3 to 0 eV": 0.76, "0 to 0.3 eV": 0.4, "0 to 1.5 eV": 0.38}, "shares_at_the_fermi_level_percent": {"Ru 4d": 71, "Nd 5d": 12, "P 3p": 9, "the rest": 8}, "states_at_the_fermi_level_per_eV_per_atom_of_its_element": {"Nd 5d": 0.38, "Ru 4d": 0.6, "P 3p": 0.13}}, "ground_state": {"method": "r²SCAN", "program": "our DFT code", "energy_above_hull_meV_per_atom": 0, "magnetic_order_without_4f_moments": "none"}, "notes_on_the_results": {"notes": ["Part of Nd 5d lies far down, among the s bands, which pull its lower mark down to −8.3 eV, so that isn't given as a value.", "Within 1.5 eV of the Fermi level the density of states, per eV and atom and averaged over about 0.1 eV, is highest (1.39) at −1.45 eV. It stays above half of that from −2.38 to −0.12 eV, which reaches beyond those 1.5 eV. Within 1.5 eV of the Fermi level it is lowest (0.20) at +0.90 eV."]}, "run_times": {"this_property": ["Our DFT code, r²SCAN single point with density of states (36 atoms, 144 k-points, 576-point k-mesh for the density of states): 4.0 min on 16 vCPUs (AMD EPYC)."]}}